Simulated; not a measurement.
{"formula": "ZrSiO4", "space_group": "I4_1/amd", "property": "the electronic and static permittivities, Born charges and optical vibrations at Γ", "method": {"name": "the dielectric response, starting from the crystal as relaxed in HSE06+D3", "program": "our DFT code", "run_in": "HSE06+D3", "as_run": ["Our DFT code calculated the response to a field and the vibrations at Γ by perturbation theory in HSE06+D3, for the relaxed crystal."], "by_quantity": ["birefringence: HSE06+D3, of the electrons alone, at long wavelengths; in size", "refractive index: HSE06+D3, of the electrons alone, at long wavelengths"], "in_general": "Perturbation theory gives the electronic permittivity and, except in most magnets, the Born charges. Where it can't take the ground state's functional, another stands in. Harmonic vibrations give the ions' part. Against measurements, r²SCAN's electronic permittivity was typically 5% off (HSE06's 2%), at worst 31% high or 66% low, and the top frequency 3%. Across 120 crystals, r²SCAN's static permittivity was typically 4% off below 20, and 21% above. Our DFT code gives the electrons' response and force constants. A repeat uses VASP. Our own scripts take slopes where runs give only forces or Berry phases, impose symmetry and sum rules, find the modes, and apply Gonze and Lee's formulas."}, "notes": ["Our DFT code calculated the response to a field and the vibrations at Γ by perturbation theory in HSE06+D3, for the relaxed crystal."], "values": {"electronic_permittivity": 3.68, "static_permittivity": 11.6, "refractive_index": 1.918, "birefringence": 0.052, "lowest_optical_vibration_at_Γ_in_cm⁻¹": 133, "highest_vibration_at_Γ_without_the_longitudinal_shift_in_cm⁻¹": 1039, "highest_vibration_at_Γ_with_the_longitudinal_shift_in_cm⁻¹": 1130}, "structure": {"origin_choice": 2, "cell": {"a": 6.572, "c": 5.946}, "sites": [["Zr", "4a", 0, 0.75, 0.125], ["Si", "4b", 0, 0.25, 0.375], ["O", "16h", 0, 0.0656, 0.1953]], "relaxed_in": "HSE06+D3", "starting_structure": "a measured one from the Crystallography Open Database"}, "notes_on_the_results": {"notes": ["Electronic permittivity ε∞, with the ions held: 3.61 in the plane of a and b and 3.81 along c, with a mean of 3.68. Well below the gap and above the vibrations, the mean gives a refractive index of 1.918, and the birefringence is 0.052, with the higher index for a field along c.", "Born charges in e, as means over directions: Zr +5.13, Si +3.58 (principal values +3.21, +3.21 and +4.33), O −2.18 (principal values −3.19, −2.18 and −1.16).", "Static permittivity, with the ions free and the cell held: 11.8 in the plane of a and b and 11.3 along c, with a mean of 11.6. Of the 7.95 that the ions add to the mean, 4.02 comes from the vibration at 281 cm⁻¹ (kinetic energy 48% O and 46% Zr), 2.11 from that at 336 cm⁻¹ (55% O and 43% Zr) and 0.82 from that at 893 cm⁻¹ (63% O and 37% Si). The polar vibrations' mean frequency, weighted by what each adds and taken over inverse squares, is 325 cm⁻¹.", "Optical vibrations at Γ, without the longitudinal shift, run from 133 to 1039 cm⁻¹, and number 33. The lowest one's kinetic energy is 100% O, and the highest one's 64% O and 35% Si. With the field that a long polar wave brings, the highest frequency in any direction is 1130 cm⁻¹, and that vibration's kinetic energy is 53% O and 46% Si."]}, "run_times": {"this_calculation": ["Our DFT code, HSE06+D3 DFPT Γ-point phonons with their ground state (12 atoms, 4×4×4 k-mesh): 7.2 min on 16 vCPUs (AMD EPYC).", "Our DFT code, HSE06 single point (12 atoms, 3×3×3 k-mesh): 6 s on 16 vCPUs (Intel Xeon).", "Our DFT code, HSE06 DFPT permittivity and Born charges with their ground state (12 atoms, 3×3×3 k-mesh, 4×4×4 k-mesh for the field's response in a reduced basis, 3×3×3 k-mesh for the exact exchange in that response): 5.5 min on 16 vCPUs (AMD EPYC).", "Together these used 3.4 vCPU-hours."]}}